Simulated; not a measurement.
{"formula": "Cd2TeSe", "space_group": "I-42d", "property": "lattice thermal conductivity", "of": {"temperature_K": 300}, "method": {"name": "the phonons' Boltzmann equation with three-phonon, four-phonon and isotope scattering, and wave-like tunnelling between branches, on forces from r²SCAN+rVV10", "program": "The DFT code, phono3py 4.13 and FourPhonon 1.3, with our own scripts for the force constants", "known_error": "In our test of r²SCAN near 300 K on 44 crystals that are bonded in three dimensions, it lay typically 13% above single crystals' measured values and 50% above polycrystals', and one in ten was off by a factor of 2."}, "notes": ["Te and Se are ordered here on sites with like surroundings, over which a real sample may mix them at random. The conductivity is the ordered model's. Scattering by disorder is left out, so the disordered alloy's may be several times lower, above all where it mixes unlike masses.", "The conductivity is a mean over directions, for the perfect lattice as it is at 0 K, whether or not that survives to this temperature.", "The force constants were fitted to the forces in 140 randomly displaced supercells, with Born charges found by perturbation theory with r²SCAN.", "The strongest bonds set the cubic forces' share, which says little of a loosely held atom.", "The carriers' medians are weighted by the heat that each mode carries, and that of the free path needn't be the product of the other two. These medians follow whichever modes still carry the heat, so more scattering can raise them.", "Branches are counted from the lowest at each wavevector.", "The phonons' mesh has 1,210 wavevectors, and a listed mode's share of the heat is that of all its equivalent wavevectors together. The modes nearest Γ also stand for the longer waves that the mesh misses, so their shares, and those of the lowest frequencies, depend on the mesh. The four-phonon rates are sampled at random, so the lifetime and share of a mode that is scattered mostly that way can be far off.", "Tunnelling between branches is in the conductivity, and is left out of the shares of the heat and of the medians. Tunnelling isn't calculated again for any figure in grains, with one isotope or without four-phonon scattering.", "The grains' walls are taken to scatter every phonon.", "Wavevectors q are in the reciprocal axes of the conventional cell.", "The values leave out spin–orbit coupling.", "The remaining notes are on the crystal's structure and ground state.", "Without spin–orbit coupling, a narrow gap in r²SCAN+rVV10 of a compound of Sb, Te, Hg or Tl can be too wide as well as too narrow.", "With spin–orbit coupling a gap in r²SCAN+rVV10 is usually too narrow, so it needn't be nearer the real one than the gap without."], "values": {"conductivity_W_per_m_K": 3.8, "conductivity_by_axis_W_per_m_K": {"a": 3.8, "b": 3.8, "c": 3.8}, "isotopically_pure_conductivity_W_per_m_K": 3.8, "conductivity_in_100_nm_grains_W_per_m_K": 1.8, "lattice_thermal_diffusivity_mm2_per_s": 3.0, "isochoric_heat_capacity_MJ_per_m3_K": 1.28, "heat_carriers": {"median_free_path_nm": 160, "median_speed_km_per_s": 1.7, "median_lifetime_ps": 100, "percent_of_heat_capacity_that_carries_half_the_heat": 0.6}, "frequency_below_which_heat_is_carried_cm-1": {"50%": 21, "90%": 57}, "percent_of_heat_by_frequency_cm-1": {"0 to 10": 15, "10 to 20": 31, "20 to 30": 26, "30 to 40": 9, "40 to 50": 6, "50 to 60": 3, "60 to 70": 3, "70 to 80": 2, "80 to 90": 1, "over 90": 4}, "percent_of_heat_by_branch": {"1": 29, "2": 29, "3": 20, "4": 1, "5": 1, "6": 3, "7 to 24": 16}, "modes_that_carry_the_most_heat": [{"branch": 3, "at": "q = (1/11, 0, 0)", "equivalent_wavevectors": 4, "frequency_cm-1": 15, "speed_km_per_s": 3.2, "lifetime_ps": 250, "percent_of_heat": 6.6}, {"branch": 1, "at": "q = (1/11, 0, 0)", "equivalent_wavevectors": 4, "frequency_cm-1": 8, "speed_km_per_s": 1.7, "lifetime_ps": 550, "percent_of_heat": 4.3}, {"branch": 2, "at": "q = (1/11, 0, 0)", "equivalent_wavevectors": 4, "frequency_cm-1": 9, "speed_km_per_s": 1.7, "lifetime_ps": 540, "percent_of_heat": 4.2}, {"branch": 3, "at": "q = (0, 0, 1/5)", "equivalent_wavevectors": 2, "frequency_cm-1": 17, "speed_km_per_s": 3.2, "lifetime_ps": 270, "percent_of_heat": 4.1}, {"branch": 3, "at": "q = (1/11, 1/11, 0)", "equivalent_wavevectors": 4, "frequency_cm-1": 23, "speed_km_per_s": 3.4, "lifetime_ps": 140, "percent_of_heat": 3.6}, {"branch": 2, "at": "q = (1/11, 0, 1/5)", "equivalent_wavevectors": 8, "frequency_cm-1": 15, "speed_km_per_s": 1.9, "lifetime_ps": 160, "percent_of_heat": 2.9}, {"branch": 2, "at": "q = (0, 0, 1/5)", "equivalent_wavevectors": 2, "frequency_cm-1": 10, "speed_km_per_s": 1.8, "lifetime_ps": 460, "percent_of_heat": 2.1}, {"branch": 1, "at": "q = (0, 0, 1/5)", "equivalent_wavevectors": 2, "frequency_cm-1": 10, "speed_km_per_s": 1.8, "lifetime_ps": 460, "percent_of_heat": 2.1}], "heat_capacity_weighted_anharmonic_linewidth_percent_of_frequency": 3.3, "cubic_forces_at_classical_thermal_displacements_percent_of_harmonic": 24, "four_phonon_percent_of_heat_carrying_phonons_scattering": 28, "tunnelling_percent_of_conductivity": 3}, "structure": {"cell": {"a": 6.308, "c": 12.609}, "sites": [["Cd", "8d", 0.2721, 0.25, 0.125], ["Te", "4a", 0, 0, 0], ["Se", "4b", 0, 0, 0.5]], "relaxed_in": "r²SCAN+rVV10", "starting_structure": "a calculated one from the Alexandria database"}, "ground_state": {"method": "r²SCAN+rVV10", "program": "dft", "energy_above_hull_meV_per_atom": 7, "magnetic_order": "none"}, "notes_on_the_results": {"notes": ["The conductivity would be 48% higher without four-phonon scattering, and unchanged in the relaxation-time approximation.", "Our own correction for the longest sound waves, which phono3py's mesh samples poorly, gives 15% of the conductivity.", "A separate calculation of its harmonic spectrum, by frozen waves, found no imaginary mode at its own wavevectors."]}, "run_times": {"this_property": ["Drawing of randomly displaced supercells: 1 s on 4 vCPUs (Intel Xeon).", "r²SCAN+rVV10 single point, 128 runs: from 8 s (24 atoms, 12 k-points) to 34 s (40 atoms, 16 k-points) on 16 vCPUs (AMD EPYC), summing to 36 min.", "r²SCAN+rVV10 single point, 16 runs (24 atoms, 9 k-points): 24 to 34 s each on 4 vCPUs (AMD EPYC), summing to 8.0 min.", "r²SCAN DFPT permittivity and Born charges with their ground state (8 atoms, 5×5×5 k-mesh, 7×7×7 k-mesh for the density and further k-points of its own for the field's response): 1.8 min on 16 vCPUs (AMD EPYC).", "phono3py and FourPhonon, phonon Boltzmann transport with three-phonon scattering and randomly sampled four-phonon processes, after a fit of force constants to given forces (8 atoms, 1,210 three-phonon q-points): 2.9 min on 16 vCPUs (AMD EPYC).", "Together these used 11 vCPU-hours."]}}